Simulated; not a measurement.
{"formula": "K2InCl3", "space_group": "Pmmn", "property": "refractive index and optical absorption", "method": {"name": "r²SCAN+rVV10 by independent particles, moved to HSE06's gap, without excitons, local fields, phonons or spin–orbit coupling", "program": "dft", "known_error": "In our tests on 54 crystals with direct gaps over 1.2 eV, it missed the refractive index measured below the gap by 3% on average, while Abbe numbers were about a quarter too high, and absorption near the edge was often only half the measured."}, "notes": ["The onsets share the error of HSE06's gap. In our tests on 31 oxides and halides of Zn, Cd, Ga, In, Ge, Sn or Sb, HSE06's gap was nearly always narrower than the measured one, by 0.55 eV on average.", "Coordinates of k are in the reciprocal axes of the conventional cell.", "The remaining notes are on the crystal's structure and ground state.", "The gap of a halide in r²SCAN+rVV10 is typically 25 to 35% too narrow, by our tests."], "caution": "The crystal's structure or ground state is in some doubt; see the notes after the results.", "values": {"refractive_index_at_long_wavelengths": 1.81, "electronic_permittivity": 3.27, "refractive_index_at_589_nm": 1.87, "refractive_index_at_589_nm_by_polarisation": {"along a": 1.86, "along b": 1.85, "along c": 1.92}, "birefringence_at_long_wavelengths": 0.049, "birefringence_at_589_nm": 0.072, "abbe_number": 16, "onset_of_direct_absorption_at_1_per_μm_eV": 3.84, "onset_above_band_gap_eV": 0.02, "onset_of_direct_absorption_at_10_per_μm_eV": 4.04, "direct_absorption_at_589_nm_per_μm": 0, "efficiency_of_an_ideal_solar_cell_0.5_μm_thick_by_direct_absorption_percent": 0.2}, "structure": {"origin_choice": 2, "cell": {"a": 4.375, "b": 13.18, "c": 6.315}, "sites": [["K", "4e", 0.25, 0.5876, 0.243], ["In", "2a", 0.25, 0.25, 0.2972], ["Cl", "2a", 0.25, 0.25, 0.8648], ["Cl", "4e", 0.25, 0.5779, 0.747]], "relaxed_in": "r²SCAN+rVV10", "starting_structure": "a calculated one from the Alexandria database"}, "ground_state": {"method": "r²SCAN+rVV10", "program": "dft", "energy_above_hull_meV_per_atom": 48, "magnetic_order": "none"}, "notes_on_the_results": {"notes": ["Every transition is moved up by 0.52 eV, which makes the least direct gap 3.83 eV, as in HSE06. That is also its band gap, to within 0.02 eV.", "The transition across r²SCAN+rVV10's least direct gap, at a point near k = (0.45, 0, 0.5), is weak: its Kane energy 2|p|²/m is 0.99 eV, as a mean over polarisations (2.5 along a, 0.00 along b and 0.45 along c). That is summed over the 2 transitions within about 0.03 eV of the lowest. The first transition at that point whose mean Kane energy is 1 eV or more lies 0.65 eV higher.", "Some polarisation reaches 1 per μm at 3.83 eV, and at 4.16 eV all of them do, a spread of 0.33 eV. By axis, it is first reached at 3.83 eV along a, 4.16 eV along b and 3.88 eV along c.", "Up to 11 eV, the mean ε₂, smoothed by 0.1 eV, has peaks of 3.3 at 4.5 eV, 3.5 at 6.6 eV and 3.0 at 9.7 eV.", "The remaining notes are on the crystal's structure and ground state.", "The crystal's relaxation moved far from the starting structure."]}, "run_times": {"this_property": ["HSE06 single point with band energies (12 atoms, 18 k-points, bands at 10 k-points): 9 s on 16 vCPUs (AMD EPYC).", "r²SCAN+rVV10 single point with independent-particle optics (12 atoms, 60 k-points, 30-point k-mesh for the optics, 116 bands, k·p interpolation between the k-points): 75 s on 4 vCPUs (Intel Xeon).", "r²SCAN+rVV10 single point with independent-particle optics (12 atoms, 60 k-points, 1 k-point for the optics, 27 empty bands): 44 s on 4 vCPUs (Intel Xeon).", "Together these used 10 vCPU-minutes."]}}